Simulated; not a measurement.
{"formula": "Ti3Pd4Sb4", "space_group": "Pm", "property": "relaxed structure and formation energy", "method": {"name": "r²SCAN", "program": "dft", "known_error": "On compounds other than oxides and halides in our tests, it missed measured formation enthalpies by 0.06 eV per atom and volumes by 1.6% on average. Its competing phases and elements may have used any of our builds. Put on one zero, their energies agreed within 0.13 meV per atom in nine of ten, but about one magnetic run in fifty ended in another state."}, "notes": ["A learned potential took the relaxation's first steps, and DFT finished it. No distortion of lower symmetry was looked for, except any that an order of spins or orbitals brings, so the crystal may be unstable against one.", "The values with spin–orbit coupling rest on a further run, with no atom moved and the spins started along c. All the others leave it out.", "The hull is built from a list of measured and predicted phases of these elements, in the same method. Most of those were relaxed by a learned potential and then loosely by DFT, which in a few left the potential's cell as it was.", "In our tests the cohesive energies of 22 transition metals missed by 0.4 eV per atom on average, and a compound carries its elements' errors in proportion.", "The states at the Fermi level are averaged over about 0.1 eV.", "A label such as Ti1 counts that element's sites, in the structure's order.", "The formation energy is relative to ω-Ti (lower in r²SCAN than its usual form), fcc Pd (ferromagnetic in r²SCAN, unlike the real metal; the moments lower that metal by about 10 meV per Pd atom) and rhombohedral Sb."], "caution": "Some of these results are doubtful; see the notes after them.", "structure": {"cell": {"a": 6.597, "b": 4.119, "c": 7.875, "beta": 90.61}, "sites": [["Ti", "1a", 0, 0, 0], ["Ti", "1a", 0.4866, 0, 0.0949], ["Ti", "1b", 0.5748, 0.5, 0.4999], ["Pd", "1a", 0.4141, 0, 0.7353], ["Pd", "1a", 0.8888, 0, 0.3611], ["Pd", "1b", 0.1835, 0.5, 0.2286], ["Pd", "1b", 0.6659, 0.5, 0.8588], ["Sb", "1a", 0.2947, 0, 0.4164], ["Sb", "1a", 0.8232, 0, 0.6844], ["Sb", "1b", 0.2547, 0.5, 0.8986], ["Sb", "1b", 0.7687, 0.5, 0.1798]], "relaxed_in": "r²SCAN", "before_relaxation": {"source": "a calculated one from the Open Quantum Materials Database", "space_group": "Pm", "cell": {"a": 6.607, "b": 4.131, "c": 7.874, "beta": 90.45}, "sites": [["Ti", "1a", 0, 0, 0], ["Ti", "1a", 0.4883, 0, 0.0938], ["Ti", "1b", 0.5754, 0.5, 0.4989], ["Pd", "1a", 0.4135, 0, 0.7349], ["Pd", "1a", 0.8896, 0, 0.3607], ["Pd", "1b", 0.1847, 0.5, 0.2274], ["Pd", "1b", 0.6664, 0.5, 0.8583], ["Sb", "1a", 0.2973, 0, 0.415], ["Sb", "1a", 0.8272, 0, 0.685], ["Sb", "1b", 0.2513, 0.5, 0.8948], ["Sb", "1b", 0.7675, 0.5, 0.1801]]}}, "values": {"formation_energy_eV_per_atom": -0.558, "energy_above_hull_meV_per_atom": 98, "cohesive_energy_eV_per_atom": 4.25, "band_gap_eV": 0.0, "states_at_fermi_level_per_eV_per_atom": 0.27, "unenhanced_sommerfeld_coefficient_mJ_per_K2_per_mol_of_atoms": 0.64, "density_g_per_cm3": 8.2, "volume_Å3_per_atom": 19.45, "magnetic_order": "antiferromagnetic", "kind_of_order_is_decided_in_this_method": false, "net_moment_μB_per_formula_unit": 0.0, "formation_energy_with_spin_orbit_eV_per_atom": -0.554, "band_gap_with_spin_orbit_eV": 0.0, "states_at_fermi_level_with_spin_orbit_per_eV_per_atom": 0.27, "dimensions_of_bonding": 3, "is_polar": true, "nearest_neighbours_Å": {"Pd–Sb": 2.59, "Ti–Sb": 2.73}, "neighbours": {"Ti1": "5 Sb (1 at 2.73, 2 at 2.78 and 2 at 2.94 Å), 6 Pd at 2.94 to 3.45 Å and 2 Ti at 3.29 and 3.48 Å", "Ti2": "5 Sb (1 at 2.84, 2 at 2.85 and 2 at 2.99 Å), 6 Pd at 2.87 to 3.36 Å and 2 Ti at 3.29 and 3.48 Å", "Ti3": "5 Sb (3 at 2.84 and 2 at 3.00 Å) and 6 Pd at 2.88 to 3.33 Å", "Pd1": "4 Sb (1 at 2.62, 2 at 2.65 and 1 at 2.73 Å), 2 Pd at 2.81 Å and 3 Ti (1 at 2.87 and 2 at 2.97 Å)", "Pd2": "4 Sb (1 at 2.59, 2 at 2.62 and 1 at 2.71 Å), 4 Ti (1 at 2.94, 2 at 3.13 and 1 at 3.36 Å) and 2 Pd at 3.03 Å", "Pd3 and Pd4": "4 Sb at 2.61 to 2.76 Å, 5 Ti at 2.88 to 3.33 Å and 2 Pd at 2.81 to 3.03 Å", "Sb1 and Sb2": "4 Pd at 2.59 to 2.73 Å and 3 Ti at 2.73 to 3.00 Å", "Sb3": "4 Pd (3 at 2.65 and 1 at 2.73 Å) and 4 Ti (2 at 2.78 and 2 at 2.99 Å)", "Sb4": "4 Pd (1 at 2.61, 2 at 2.62 and 1 at 2.76 Å) and 5 Ti (1 at 2.84, 2 at 2.85 and 2 at 2.94 Å)"}, "shortest_distances_of_other_pairs_Å": {"Sb–Sb": 3.78}, "lowest_mixture_of_other_formulas": [{"formula": "TiSb", "space_group": "P6_3/mmc", "share_of_atoms": 0.409, "formation_energy_eV_per_atom": -0.567, "structure_is_from": "the Materials Project"}, {"formula": "PdSb", "space_group": "P6_3/mmc", "share_of_atoms": 0.318, "formation_energy_eV_per_atom": -0.429, "structure_is_from": "the Materials Project"}, {"formula": "TiPd3", "space_group": "P6_3/mmc", "share_of_atoms": 0.273, "formation_energy_eV_per_atom": -0.658, "structure_is_from": "the Materials Project"}], "energy_above_that_mixture_meV_per_atom": -10}, "notes_on_the_results": {"notes": ["The crystal lies 98 meV per atom above another structure of this formula, one from OQMD in space group I-42m. That structure has a formation energy of −0.656 eV per atom and 21.1 Å³ per atom, and is listed with 11 atoms in its primitive cell. On its own mesh of k-points, that structure's gap is 0.8 eV in r²SCAN (a full calculation, which looks between those k-points, may find it up to 1 eV narrower, or closed).", "The magnetic order is undecided, since the lowest states are too close to rank with confidence. Only some starts reach its moments, and DFT often gives such a metal moments that the real one lacks, so this one's may not be real.", "It has no gap, as the valence and conduction bands overlap, by at least 0.36 eV.", "With spin–orbit coupling it has no gap, as the valence and conduction bands overlap by at least 0.35 eV. Without it there is none, as they overlap by at least 0.36 eV. The two overlaps come from different k-points, so a change in them needn't all be the coupling's."]}, "run_times": {"relaxation_and_ground_state": ["The learned potential PET-MAD, first guess at the structure, which DFT may not use (11 atoms): 12 s on 4 vCPUs (AMD EPYC).", "r²SCAN single point, 7 runs (11 atoms): from 17 s (144 k-points, light settings) to 32 s (48 k-points, spin-polarised) on 4 vCPUs, summing to 2.8 min.", "r²SCAN single point, 21 runs: from 13 s (11 atoms, 144 k-points, spin-polarised, light settings) to 1.7 min (22 atoms, 210 k-points, spin-polarised) on 16 vCPUs (AMD EPYC), summing to 13 min.", "r²SCAN relaxation, 3 runs: from 23 s (11 atoms, 192 k-points, 5 steps) to 4.1 min (22 atoms, 210 k-points, spin-polarised, 5 steps) on 16 vCPUs (AMD EPYC), summing to 5.0 min.", "r²SCAN single point with band energies, 2 runs (22 atoms, 210 k-points, spin-polarised): 1.9 min (bands at 21 k-points) and 4.1 min (bands at 148 k-points) on 16 vCPUs (AMD EPYC).", "r²SCAN single point with density of states (22 atoms, 54 k-points, 432-point k-mesh for the density of states, spin-polarised): 81 s on 16 vCPUs (AMD EPYC).", "r²SCAN+SOC single point with density of states (22 atoms, 54 k-points, 432-point k-mesh for the density of states): 6.0 min on 16 vCPUs (AMD EPYC).", "r²SCAN+SOC single point with band energies (22 atoms, 54 k-points, bands at 14 k-points): 2.5 min on 16 vCPUs (AMD EPYC).", "Together these used 9.2 vCPU-hours."]}}